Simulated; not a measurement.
{"series": "Pb through openings in monolayer 1H-MoTe₂", "what_changes": "the opening", "about": "These values are gathered from the members' own records, and the series may have further members that aren't given here. A pair of members is compared in the methods that have both. The methods disagree on it if two put it in opposite orders, each by more than any stated margin, and it's otherwise too close to tell if one is within that margin. Signs are counted likewise. A percentage is null where the mean size is within the margin. Agreement between methods doesn't show that they're right.", "quantities": [{"quantity": "the barrier for one neutral atom to pass through, from where it lands on the upper face (0 where it falls into the opening; a low one can hide a deep trap, as it leaves out the energy to get away), in eV", "methods_and_checks": ["Plane-wave PAW DFT in our DFT code, on a neutral, free-standing sheet. r²SCAN+rVV10 (in TaS₂ and NbS₂, rev-vdW-DF2) relaxed the minima and paths, which the learned potential PET-MAD-S 1.6 proposed, and the other functionals are single points at its structures. The barriers are unchecked, as we found no measured one for a metal's passage through a known opening. Against related measurements, mostly on supported sheets or bulk crystals, r²SCAN+rVV10 missed two of our marks. Taking a top under the free atom's energy plus 0.3 eV as passable, it gave 4 of 5 reported outcomes (3 of them inferred with DFT's help), but not the only one that was blocked, Au at bilayer silica. For K on graphene it gave a binding 46% (0.46 eV) stronger, and a height just over 7% lower, than those on graphite, against marks of 25% and 7%. It met our marks on 6 bond lengths in graphene's holes (1.2% off on average; 4 are EXAFS fits of N-doped carbon powders) and on adatoms' sites and magnetism (5 of 6 right, but not Co's site). The search can miss a lower path or minimum. A second one, with other random starts and twice the effort, moved 5 of 58 random cases' barriers by over 0.1 eV: one down by 0.4 eV (53%), and four up by 8 to 14%. Another learned potential led DFT to a barrier over 0.1 eV lower in 2 of 27 (by 4 to 5%), and to such a deeper minimum in 1 of 28 (by 7% of its binding). Cells about twice as large moved 10 barriers by 0.05 eV on average (1.5% of their mean, but 45% of the smallest), and their binding energies by up to 7%, though the cases that depend most on the k-mesh weren't among them. In 4 cases VASP, on the same structures, differed by up to 0.02 eV in the barrier (at most 8%) and up to 0.13 eV in the binding energy (29% of that one)."]}, {"quantity": "the atom's binding energy in the deepest minimum that was found at the opening with the sheet's atoms in their places, from the free atom (positive where it binds), in eV", "methods_and_checks": ["Plane-wave PAW DFT in our DFT code, on a neutral, free-standing sheet. r²SCAN+rVV10 (in TaS₂ and NbS₂, rev-vdW-DF2) relaxed the minima and paths, which the learned potential PET-MAD-S 1.6 proposed, and the other functionals are single points at its structures. The barriers are unchecked, as we found no measured one for a metal's passage through a known opening. Against related measurements, mostly on supported sheets or bulk crystals, r²SCAN+rVV10 missed two of our marks. Taking a top under the free atom's energy plus 0.3 eV as passable, it gave 4 of 5 reported outcomes (3 of them inferred with DFT's help), but not the only one that was blocked, Au at bilayer silica. For K on graphene it gave a binding 46% (0.46 eV) stronger, and a height just over 7% lower, than those on graphite, against marks of 25% and 7%. It met our marks on 6 bond lengths in graphene's holes (1.2% off on average; 4 are EXAFS fits of N-doped carbon powders) and on adatoms' sites and magnetism (5 of 6 right, but not Co's site). The search can miss a lower path or minimum. A second one, with other random starts and twice the effort, moved 5 of 58 random cases' barriers by over 0.1 eV: one down by 0.4 eV (53%), and four up by 8 to 14%. Another learned potential led DFT to a barrier over 0.1 eV lower in 2 of 27 (by 4 to 5%), and to such a deeper minimum in 1 of 28 (by 7% of its binding). Cells about twice as large moved 10 barriers by 0.05 eV on average (1.5% of their mean, but 45% of the smallest), and their binding energies by up to 7%, though the cases that depend most on the k-mesh weren't among them. In 4 cases VASP, on the same structures, differed by up to 0.02 eV in the barrier (at most 8%) and up to 0.13 eV in the binding energy (29% of that one)."], "members": [{"member": "O in place of one Te of the upper face", "note": "The program couldn't confirm that the top is a first-order saddle.", "r²SCAN+rVV10": 1.47, "HSE06+rVV10": 1.8, "rev-vdW-DF2": 1.41, "RPBE": 0.55}, {"member": "no defect", "r²SCAN+rVV10": 1.13, "HSE06+rVV10": 1.19, "rev-vdW-DF2": 1.14, "RPBE": 0.66}, {"member": "one Mo vacancy", "r²SCAN+rVV10": 3.27, "HSE06+rVV10": 3.84, "rev-vdW-DF2": 3.23, "RPBE": 2.3}, {"member": "one Te vacancy in the upper face", "r²SCAN+rVV10": 3.68, "HSE06+rVV10": 4.17, "rev-vdW-DF2": 3.53, "RPBE": 2.67}, {"member": "two Te vacancies, one in each face and as close as they can be", "r²SCAN+rVV10": 3.08, "HSE06+rVV10": 3.47, "rev-vdW-DF2": 3.1, "RPBE": 2.23}], "agreement": {"margin": 0.1, "all methods": {"on_each_member's_sign": {"agree": 5, "disagree": 0}, "on_each_pair's_order": {"agree": 8, "disagree": 1, "too_close_to_tell": 1}}, "HSE06+rVV10 against r²SCAN+rVV10": {"on_each_member's_sign": {"agree": 5, "disagree": 0}, "on_each_pair's_order": {"agree": 10, "disagree": 0}, "mean_difference": 0.368, "mean_absolute_difference_as_percent_of_the_mean_size": 14.6, "mean_absolute_difference_in_changes_between_members_as_percent_of_their_mean_size": 17.1}, "rev-vdW-DF2 against r²SCAN+rVV10": {"on_each_member's_sign": {"agree": 5, "disagree": 0}, "on_each_pair's_order": {"agree": 10, "disagree": 0}, "mean_difference": -0.044, "mean_absolute_difference_as_percent_of_the_mean_size": 2.2, "mean_absolute_difference_in_changes_between_members_as_percent_of_their_mean_size": 5.9}, "RPBE against r²SCAN+rVV10": {"on_each_member's_sign": {"agree": 5, "disagree": 0}, "on_each_pair's_order": {"agree": 8, "disagree": 1, "too_close_to_tell": 1}, "mean_difference": -0.844, "mean_absolute_difference_as_percent_of_the_mean_size": 33.4, "mean_absolute_difference_in_changes_between_members_as_percent_of_their_mean_size": 17.4}}}]}